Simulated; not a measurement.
{"formula": "Mg2Al", "space_group": "Cmcm", "property": "electric field gradients and quadrupole couplings", "method": {"name": "r²SCAN", "program": "dft", "known_error": "In our tests on 74 crystals, 83 quadrupole couplings of various elements lay typically 10% from the measured ones, and within 25% four times in five, though small ones can be far off."}, "notes": ["The gradients are for atoms at rest. Vzz is the tensor's principal value of largest size. A coupling is the size of eQVzz/h, for the isotope's tabulated quadrupole moment Q (Stone, IAEA, INDC(NDS)-0833, 2021). A site's number counts its element's sites in the structure's order."], "caution": "Some of these results are doubtful; see the notes after them.", "values": {"sites": {"Mg1": {"Vzz_1e21_V_per_m2": 0.18, "asymmetry": 0.18, "isotope": "25Mg", "quadrupole_coupling_size_MHz": 0.845, "highest_NQR_line_MHz": 0.252}, "Mg2": {"Vzz_1e21_V_per_m2": 0.1, "asymmetry": 0.25, "isotope": "25Mg", "quadrupole_coupling_size_MHz": 0.473, "highest_NQR_line_MHz": 0.14}, "Al": {"Vzz_1e21_V_per_m2": -0.43, "asymmetry": 0.42, "Vzz_axis": "along b", "isotope": "27Al", "quadrupole_coupling_size_MHz": 1.53, "highest_NQR_line_MHz": 0.444}}}, "structure": {"cell": {"a": 3.039, "b": 16.018, "c": 4.947}, "sites": [["Mg", "4c", 0, 0.1046, 0.25], ["Mg", "4c", 0, 0.7844, 0.25], ["Al", "4c", 0, 0.4486, 0.25]], "relaxed_in": "r²SCAN", "starting_structure": "a calculated one from the Open Quantum Materials Database"}, "ground_state": {"method": "r²SCAN", "program": "dft", "energy_above_hull_meV_per_atom": 41, "magnetic_order": "none"}, "notes_on_the_results": {"notes": ["By Löwdin's projections, Al's p orbital along the axis of Vzz holds 1.11 electrons, and the two across it 0.90 each on average. These counts move charge from anions to cations, so they compare only between sites with like neighbours, and to about 0.03 electron. In our tests such counts followed large changes of a gradient, but not always those of about 10%.", "At Mg1 and Mg2, a coarser mesh of k-points may change the gradient by up to a quarter, or by 0.04 × 10²¹ V/m² where it is small.", "The remaining notes are on the crystal's structure and ground state.", "Another structure of this formula, one built by analogy with a form of Mg₂In, in space group P-62m, lies 13 meV per atom below the crystal."]}, "run_times": {"this_property": ["r²SCAN single point with electric field gradients (6 atoms, 3,520 k-points): 16 s on 16 vCPUs (Intel Xeon).", "r²SCAN single point with electric field gradients (6 atoms, 1,620 k-points): 12 s on 4 vCPUs (Intel Xeon).", "r²SCAN single point (6 atoms, 864 k-points): 16 s on 4 vCPUs (Intel Xeon).", "Together these used 6.1 vCPU-minutes."]}}